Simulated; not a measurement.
{"formula": "Ti2OsPdSb2", "space_group": "I-42d", "property": "refractive index and optical absorption", "method": {"name": "r²SCAN by independent particles, moved to HSE06's gap, without excitons, local fields, phonons or spin–orbit coupling", "program": "dft", "known_error": "In our tests on 54 crystals with direct gaps over 1.2 eV, it missed the refractive index measured below the gap by 3% on average, while Abbe numbers were about a quarter too high, and absorption near the edge was often only half the measured."}, "notes": ["If p, d or f levels of Os and Sb form a band edge, spin–orbit coupling mixes them, which can brighten a weak or forbidden transition, though not one that parity forbids.", "The onsets share the error of HSE06's gap. In our tests on 13 compounds of Ru, Rh or Os without moments, to which it gave under 2.3 eV, HSE06's gap was always wider than the measured one, by 0.35 eV on average.", "Coordinates of k are in the reciprocal axes of the conventional cell."], "caution": "Some of these results are doubtful; see the notes after them.", "structure": {"cell": {"a": 6.165, "c": 12.3}, "sites": [["Ti", "8d", 0.2396, 0.25, 0.125], ["Os", "4a", 0, 0, 0], ["Pd", "4b", 0, 0, 0.5], ["Sb", "8d", 0.7505, 0.25, 0.125]], "relaxed_in": "r²SCAN", "starting_structure": "a calculated one from the Open Quantum Materials Database"}, "values": {"refractive_index_at_long_wavelengths": 4.23, "electronic_permittivity": 17.9, "refractive_index_at_589_nm": 5.57, "refractive_index_at_589_nm_by_polarisation": {"across c": 5.39, "along c": 5.93}, "birefringence_at_long_wavelengths": 0.017, "birefringence_at_589_nm": 0.539, "abbe_number": null, "onset_of_direct_absorption_at_1_per_μm_eV": 1.44, "onset_above_band_gap_eV": 0.29, "onset_of_direct_absorption_at_10_per_μm_eV": 1.79, "direct_absorption_at_589_nm_per_μm": 51, "efficiency_of_an_ideal_solar_cell_0.5_μm_thick_by_direct_absorption_percent": 25.2}, "ground_state": {"method": "r²SCAN", "program": "dft", "energy_above_hull_meV_per_atom": 0, "magnetic_order": "none"}, "notes_on_the_results": {"notes": ["Every transition is moved up by 0.28 eV, which makes the least direct gap 1.26 eV, as in HSE06. The band gap in HSE06 is 1.15 eV, and without phonons nothing is absorbed between the two.", "The transition across r²SCAN's least direct gap, at a point near k = (0.09, 0, 0.28), is weak: its Kane energy 2|p|²/m is 0.02 eV, as a mean over polarisations (0.03 across c and 0.00 along c). The first transition at that point whose mean Kane energy is 1 eV or more lies 1.44 eV higher.", "The polarisations' onsets lie close together: their spread, from where one reaches 1 per μm to where all do, is 0.05 eV.", "Up to 8 eV, the mean ε₂, smoothed by 0.1 eV, has peaks of 25 at 2.4 eV, 21 at 4.2 eV and 8.5 at 7.1 eV.", "Light of 589 nm lies above the direct gap, so the index there is the real part of a complex one, which we haven't tested and which can change fast with the wavelength. The mean index doesn't rise from 656 nm to 486, where it is 6.15 and 4.51, so it has no Abbe number.", "Sunlight (AM1.5G) offers 42.5 mA/cm² above the band gap of 1.15 eV, of which a film 500 nm thick on a mirror, with no reflection at its front, absorbs 32.2 by direct transitions. With only the radiative loss of a perfect absorber with that gap, a film's efficiency would be 25.2%.", "Spin–orbit coupling, which is left out, narrows the least direct gap by 0.06 eV, and may move the onsets by as much.", "The remaining notes are on the crystal's structure and ground state.", "Without spin–orbit coupling, a narrow gap in r²SCAN of a compound of Sb, Te, Hg or Tl can be too wide as well as too narrow."]}, "run_times": {"this_property": ["HSE06 single point with band energies (12 atoms, 75 k-points, bands at 6 k-points): 61 s on 16 vCPUs (Intel Xeon).", "r²SCAN single point with independent-particle optics (12 atoms, 147 k-points, 174 bands, k·p interpolation between the k-points): 2.8 min on 4 vCPUs (Intel Xeon).", "r²SCAN single point with independent-particle optics (12 atoms, 147 k-points, 1 k-point for the optics, 58 empty bands): 67 s on 4 vCPUs (Intel Xeon).", "Together these used 32 vCPU-minutes."]}}